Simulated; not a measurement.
{"formula": "Mg2SnS4", "space_group": "Pnma", "property": "shifts of the vibrations at Γ with pressure", "method": {"name": "harmonic modes at Γ, from force constants by perturbation theory in r²SCAN, in cells with 2% less and more volume, with the shape and atoms relaxed", "program": "The DFT code, with our own scripts for the modes and their slopes", "known_error": "In our tests on 14 insulators without moments, half of 62 measured slopes, all under 10 cm⁻¹ per GPa, were met within 0.4, and nine in ten within 1.1."}, "notes": ["A Grüneisen parameter is −d ln ν/d ln V, and a slope is that times the frequency over the bulk modulus, both at zero pressure and 0 K.", "In our tests, two codes' Grüneisen parameters differed by up to 0.15 for lines above 170 cm⁻¹, and mostly by up to 0.4 for those from 90 to 150, and none under 90 was compared. For a line near 90 cm⁻¹ that pressure softens fast, they were −5.9 and −4.4.", "Polar modes are taken at their transverse frequencies.", "The values leave out spin–orbit coupling.", "The remaining notes are on the crystal's structure and ground state.", "The gap in r²SCAN is typically 20 to 30% too narrow, by our tests."], "structure": {"cell": {"a": 13.011, "b": 7.541, "c": 6.242}, "sites": [["Mg", "4a", 0, 0, 0], ["Mg", "4c", 0.2306, 0.25, 0.4987], ["Sn", "4c", 0.41, 0.25, 0.9247], ["S", "4c", 0.0752, 0.25, 0.7511], ["S", "4c", 0.4078, 0.25, 0.3036], ["S", "8d", 0.1683, 0.5041, 0.2428]], "relaxed_in": "r²SCAN", "starting_structure": "a calculated one from the Materials Project"}, "values": {"highest_mode_slope_cm-1_per_GPa": 6.2, "highest_mode_gruneisen_parameter": 0.84, "least_gruneisen_parameter_of_modes_from_50_cm-1": -0.6, "modes": [{"frequency_cm-1": 51, "symmetry": "Au", "allowed_in": "neither Raman nor infrared", "gruneisen_parameter": 2.0, "slope_cm-1_per_GPa": 1.8, "kinetic_energy_and_motion": "Sn 54%, S 35%"}, {"frequency_cm-1": 61, "symmetry": "B3u", "allowed_in": "infrared", "gruneisen_parameter": 1.3, "slope_cm-1_per_GPa": 1.5, "kinetic_energy_and_motion": "Sn 49%, S 37%"}, {"frequency_cm-1": 72, "symmetry": "B3g", "allowed_in": "Raman", "gruneisen_parameter": 0.1, "slope_cm-1_per_GPa": 0.2, "kinetic_energy_and_motion": "Sn 55%, S 29%, Mg 16%"}, {"frequency_cm-1": 76, "symmetry": "Ag", "allowed_in": "Raman", "gruneisen_parameter": 0.2, "slope_cm-1_per_GPa": 0.2, "kinetic_energy_and_motion": "Sn 63%, S 31%"}, {"frequency_cm-1": 76, "symmetry": "B1g", "allowed_in": "Raman", "gruneisen_parameter": 0.9, "slope_cm-1_per_GPa": 1.3, "kinetic_energy_and_motion": "Sn 72%, S 24%"}, {"frequency_cm-1": 80, "symmetry": "B2g", "allowed_in": "Raman", "gruneisen_parameter": 0.4, "slope_cm-1_per_GPa": 0.6, "kinetic_energy_and_motion": "Sn 77%, S 21%"}, {"frequency_cm-1": 85, "symmetry": "B1u", "allowed_in": "infrared", "gruneisen_parameter": 0.4, "slope_cm-1_per_GPa": 0.6, "kinetic_energy_and_motion": "Sn 79%, S 19%"}, {"frequency_cm-1": 87, "symmetry": "Ag", "allowed_in": "Raman", "gruneisen_parameter": 0.9, "slope_cm-1_per_GPa": 1.5, "kinetic_energy_and_motion": "Sn 57%, S 33%"}, {"frequency_cm-1": 93, "symmetry": "Au", "allowed_in": "neither Raman nor infrared", "gruneisen_parameter": -0.6, "slope_cm-1_per_GPa": -0.9, "kinetic_energy_and_motion": "S 46%, Mg 41%"}, {"frequency_cm-1": 94, "symmetry": "B2u", "allowed_in": "infrared", "gruneisen_parameter": -0.6, "slope_cm-1_per_GPa": -1.0, "kinetic_energy_and_motion": "S 46%, Mg 35%, Sn 19%"}, {"frequency_cm-1": 105, "symmetry": "B2g", "allowed_in": "Raman", "gruneisen_parameter": 0.9, "slope_cm-1_per_GPa": 1.7, "kinetic_energy_and_motion": "Sn 64%, S 32%"}, {"frequency_cm-1": 109, "symmetry": "Au", "allowed_in": "neither Raman nor infrared", "gruneisen_parameter": 0.0, "slope_cm-1_per_GPa": 0.1, "kinetic_energy_and_motion": "S 54%, Mg 40%"}, {"frequency_cm-1": 115, "symmetry": "B3g", "allowed_in": "Raman", "gruneisen_parameter": 1.2, "slope_cm-1_per_GPa": 2.5, "kinetic_energy_and_motion": "S 64%, Sn 19%, Mg 17%"}, {"frequency_cm-1": 117, "symmetry": "B3u", "allowed_in": "infrared", "gruneisen_parameter": 0.1, "slope_cm-1_per_GPa": 0.3, "kinetic_energy_and_motion": "Sn 41%, Mg 31%, S 28%"}, {"frequency_cm-1": 126, "symmetry": "B2u", "allowed_in": "infrared", "gruneisen_parameter": 0.7, "slope_cm-1_per_GPa": 1.6, "kinetic_energy_and_motion": "Mg 56%, S 29%"}, {"frequency_cm-1": 132, "symmetry": "B2u", "allowed_in": "infrared", "gruneisen_parameter": 0.6, "slope_cm-1_per_GPa": 1.4, "kinetic_energy_and_motion": "Mg 56%, S 43%"}, {"frequency_cm-1": 134, "symmetry": "B1u", "allowed_in": "infrared", "gruneisen_parameter": 0.9, "slope_cm-1_per_GPa": 2.2, "kinetic_energy_and_motion": "S 56%, Mg 44%"}, {"frequency_cm-1": 140, "symmetry": "B1g", "allowed_in": "Raman", "gruneisen_parameter": 2.0, "slope_cm-1_per_GPa": 5.1, "kinetic_energy_and_motion": "S 98%"}, {"frequency_cm-1": 142, "symmetry": "B1u", "allowed_in": "infrared", "gruneisen_parameter": 0.4, "slope_cm-1_per_GPa": 1.0, "kinetic_energy_and_motion": "Mg 55%, S 43%"}, {"frequency_cm-1": 146, "symmetry": "Ag", "allowed_in": "Raman", "gruneisen_parameter": 1.5, "slope_cm-1_per_GPa": 4.0, "kinetic_energy_and_motion": "Mg 45%, S 34%, Sn 21%"}, {"frequency_cm-1": 149, "symmetry": "B3g", "allowed_in": "Raman", "gruneisen_parameter": 2.1, "slope_cm-1_per_GPa": 5.7, "kinetic_energy_and_motion": "Mg 50%, S 46%"}, {"frequency_cm-1": 152, "symmetry": "B3u", "allowed_in": "infrared", "gruneisen_parameter": 1.1, "slope_cm-1_per_GPa": 3.2, "kinetic_energy_and_motion": "Mg 64%, S 22%"}, {"frequency_cm-1": 152, "symmetry": "B1u", "allowed_in": "infrared", "gruneisen_parameter": 1.1, "slope_cm-1_per_GPa": 3.1, "kinetic_energy_and_motion": "Mg 62%, S 19%, Sn 19%"}, {"frequency_cm-1": 156, "symmetry": "Au", "allowed_in": "neither Raman nor infrared", "gruneisen_parameter": 1.3, "slope_cm-1_per_GPa": 3.7, "kinetic_energy_and_motion": "Mg 62%, S 38%"}, {"frequency_cm-1": 159, "symmetry": "Ag", "allowed_in": "Raman", "gruneisen_parameter": 1.2, "slope_cm-1_per_GPa": 3.5, "kinetic_energy_and_motion": "S 74%, Mg 23%"}, {"frequency_cm-1": 164, "symmetry": "B2g", "allowed_in": "Raman", "gruneisen_parameter": 1.6, "slope_cm-1_per_GPa": 4.9, "kinetic_energy_and_motion": "S 65%, Mg 32%"}, {"frequency_cm-1": 166, "symmetry": "Au", "allowed_in": "neither Raman nor infrared", "gruneisen_parameter": 1.4, "slope_cm-1_per_GPa": 4.2, "kinetic_energy_and_motion": "S 78%, Mg 19%"}, {"frequency_cm-1": 168, "symmetry": "B2u", "allowed_in": "infrared", "gruneisen_parameter": 0.9, "slope_cm-1_per_GPa": 2.7, "kinetic_energy_and_motion": "S 68%, Mg 27%"}, {"frequency_cm-1": 173, "symmetry": "B1g", "allowed_in": "Raman", "gruneisen_parameter": 1.3, "slope_cm-1_per_GPa": 4.1, "kinetic_energy_and_motion": "S 72%, Mg 26%"}, {"frequency_cm-1": 178, "symmetry": "B3g", "allowed_in": "Raman", "gruneisen_parameter": 1.19, "slope_cm-1_per_GPa": 3.9, "kinetic_energy_and_motion": "S 99%"}, {"frequency_cm-1": 183, "symmetry": "B1g", "allowed_in": "Raman", "gruneisen_parameter": 1.44, "slope_cm-1_per_GPa": 4.8, "kinetic_energy_and_motion": "S 66%, Mg 33%"}, {"frequency_cm-1": 183, "symmetry": "B2g", "allowed_in": "Raman", "gruneisen_parameter": 1.07, "slope_cm-1_per_GPa": 3.6, "kinetic_energy_and_motion": "S 79%, Mg 17%"}, {"frequency_cm-1": 185, "symmetry": "B2g", "allowed_in": "Raman", "gruneisen_parameter": 1.11, "slope_cm-1_per_GPa": 3.8, "kinetic_energy_and_motion": "S 87%"}, {"frequency_cm-1": 186, "symmetry": "Ag", "allowed_in": "Raman", "gruneisen_parameter": 0.89, "slope_cm-1_per_GPa": 3.0, "kinetic_energy_and_motion": "S 66%, Mg 30%"}, {"frequency_cm-1": 196, "symmetry": "B3u", "allowed_in": "infrared", "gruneisen_parameter": 1.35, "slope_cm-1_per_GPa": 4.8, "kinetic_energy_and_motion": "S 83%, Mg 17%"}, {"frequency_cm-1": 199, "symmetry": "B2u", "allowed_in": "infrared", "gruneisen_parameter": 2.37, "slope_cm-1_per_GPa": 8.6, "kinetic_energy_and_motion": "Mg 69%, S 29%"}, {"frequency_cm-1": 202, "symmetry": "B3u", "allowed_in": "infrared", "gruneisen_parameter": 0.88, "slope_cm-1_per_GPa": 3.3, "kinetic_energy_and_motion": "S 64%, Mg 32%"}, {"frequency_cm-1": 209, "symmetry": "B1u", "allowed_in": "infrared", "gruneisen_parameter": 1.41, "slope_cm-1_per_GPa": 5.4, "kinetic_energy_and_motion": "S 83%, Mg 15%"}, {"frequency_cm-1": 211, "symmetry": "B1g", "allowed_in": "Raman", "gruneisen_parameter": 2.29, "slope_cm-1_per_GPa": 8.9, "kinetic_energy_and_motion": "S 78%, Mg 22%"}, {"frequency_cm-1": 215, "symmetry": "Au", "allowed_in": "neither Raman nor infrared", "gruneisen_parameter": 2.53, "slope_cm-1_per_GPa": 10.0, "kinetic_energy_and_motion": "S 67%, Mg 32%"}, {"frequency_cm-1": 228, "symmetry": "B3g", "allowed_in": "Raman", "gruneisen_parameter": 2.38, "slope_cm-1_per_GPa": 10.0, "kinetic_energy_and_motion": "S 84%, Mg 16%"}, {"frequency_cm-1": 229, "symmetry": "Au", "allowed_in": "neither Raman nor infrared", "gruneisen_parameter": 1.78, "slope_cm-1_per_GPa": 7.5, "kinetic_energy_and_motion": "Mg 68%, S 31%"}, {"frequency_cm-1": 230, "symmetry": "B1u", "allowed_in": "infrared", "gruneisen_parameter": 1.42, "slope_cm-1_per_GPa": 6.0, "kinetic_energy_and_motion": "Mg 57%, S 28%"}, {"frequency_cm-1": 231, "symmetry": "B2u", "allowed_in": "infrared", "gruneisen_parameter": 2.45, "slope_cm-1_per_GPa": 10.4, "kinetic_energy_and_motion": "S 65%, Mg 35%"}, {"frequency_cm-1": 232, "symmetry": "Ag", "allowed_in": "Raman", "gruneisen_parameter": 1.91, "slope_cm-1_per_GPa": 8.1, "kinetic_energy_and_motion": "S 76%, Mg 22%"}, {"frequency_cm-1": 241, "symmetry": "B1u", "allowed_in": "infrared", "gruneisen_parameter": 2.28, "slope_cm-1_per_GPa": 10.1, "kinetic_energy_and_motion": "S 56%, Mg 42%"}, {"frequency_cm-1": 241, "symmetry": "B3u", "allowed_in": "infrared", "gruneisen_parameter": 1.98, "slope_cm-1_per_GPa": 8.8, "kinetic_energy_and_motion": "S 62%, Mg 37%"}, {"frequency_cm-1": 244, "symmetry": "B3g", "allowed_in": "Raman", "gruneisen_parameter": 1.12, "slope_cm-1_per_GPa": 5.0, "kinetic_energy_and_motion": "S 96%"}, {"frequency_cm-1": 244, "symmetry": "Ag", "allowed_in": "Raman", "gruneisen_parameter": 1.56, "slope_cm-1_per_GPa": 7.0, "kinetic_energy_and_motion": "S 74%, Mg 15%"}, {"frequency_cm-1": 245, "symmetry": "Au", "allowed_in": "neither Raman nor infrared", "gruneisen_parameter": 1.76, "slope_cm-1_per_GPa": 7.9, "kinetic_energy_and_motion": "Mg 59%, S 41%"}, {"frequency_cm-1": 245, "symmetry": "B2u", "allowed_in": "infrared", "gruneisen_parameter": 2.02, "slope_cm-1_per_GPa": 9.1, "kinetic_energy_and_motion": "S 58%, Mg 42%"}, {"frequency_cm-1": 246, "symmetry": "B2g", "allowed_in": "Raman", "gruneisen_parameter": 1.4, "slope_cm-1_per_GPa": 6.3, "kinetic_energy_and_motion": "S 75%, Mg 20%"}, {"frequency_cm-1": 249, "symmetry": "B1g", "allowed_in": "Raman", "gruneisen_parameter": 1.04, "slope_cm-1_per_GPa": 4.8, "kinetic_energy_and_motion": "S 85%"}, {"frequency_cm-1": 256, "symmetry": "B3u", "allowed_in": "infrared", "gruneisen_parameter": 1.43, "slope_cm-1_per_GPa": 6.7, "kinetic_energy_and_motion": "Mg 74%, S 25%"}, {"frequency_cm-1": 262, "symmetry": "B2g", "allowed_in": "Raman", "gruneisen_parameter": 1.84, "slope_cm-1_per_GPa": 8.8, "kinetic_energy_and_motion": "S 47%, Mg 44%"}, {"frequency_cm-1": 262, "symmetry": "B1u", "allowed_in": "infrared", "gruneisen_parameter": 1.6, "slope_cm-1_per_GPa": 7.7, "kinetic_energy_and_motion": "S 51%, Mg 47%"}, {"frequency_cm-1": 272, "symmetry": "B3u", "allowed_in": "infrared", "gruneisen_parameter": 2.05, "slope_cm-1_per_GPa": 10.3, "kinetic_energy_and_motion": "Mg 50%, S 49%"}, {"frequency_cm-1": 275, "symmetry": "Ag", "allowed_in": "Raman", "gruneisen_parameter": 2.16, "slope_cm-1_per_GPa": 10.9, "kinetic_energy_and_motion": "Mg 49%, S 45%"}, {"frequency_cm-1": 281, "symmetry": "B1u", "allowed_in": "infrared", "gruneisen_parameter": 1.75, "slope_cm-1_per_GPa": 9.1, "kinetic_energy_and_motion": "Mg 59%, S 36%"}, {"frequency_cm-1": 300, "symmetry": "B3u", "allowed_in": "infrared", "gruneisen_parameter": 1.41, "slope_cm-1_per_GPa": 7.8, "kinetic_energy_and_motion": "Mg 65%, S 33%"}, {"frequency_cm-1": 305, "symmetry": "B3u", "allowed_in": "infrared", "gruneisen_parameter": 1.29, "slope_cm-1_per_GPa": 7.2, "kinetic_energy_and_motion": "Mg 71%, S 17%"}, {"frequency_cm-1": 306, "symmetry": "B2u", "allowed_in": "infrared", "gruneisen_parameter": 1.99, "slope_cm-1_per_GPa": 11.2, "kinetic_energy_and_motion": "Mg 61%, S 38%"}, {"frequency_cm-1": 307, "symmetry": "Au", "allowed_in": "neither Raman nor infrared", "gruneisen_parameter": 2.03, "slope_cm-1_per_GPa": 11.5, "kinetic_energy_and_motion": "Mg 63%, S 37%"}, {"frequency_cm-1": 312, "symmetry": "B2g", "allowed_in": "Raman", "gruneisen_parameter": 1.23, "slope_cm-1_per_GPa": 7.0, "kinetic_energy_and_motion": "Mg 55%, S 41%"}, {"frequency_cm-1": 313, "symmetry": "B1u", "allowed_in": "infrared", "gruneisen_parameter": 1.23, "slope_cm-1_per_GPa": 7.1, "kinetic_energy_and_motion": "Mg 58%, S 41%"}, {"frequency_cm-1": 344, "symmetry": "Ag", "allowed_in": "Raman", "gruneisen_parameter": 0.72, "slope_cm-1_per_GPa": 4.6, "kinetic_energy_and_motion": "S 83%, Sn 17%; stretches Sn–S"}, {"frequency_cm-1": 347, "symmetry": "B3g", "allowed_in": "Raman", "gruneisen_parameter": 0.62, "slope_cm-1_per_GPa": 4.0, "kinetic_energy_and_motion": "S 81%, Sn 19%; stretches Sn–S"}, {"frequency_cm-1": 347, "symmetry": "B2g", "allowed_in": "Raman", "gruneisen_parameter": 0.69, "slope_cm-1_per_GPa": 4.4, "kinetic_energy_and_motion": "S 82%, Sn 17%; stretches Sn–S"}, {"frequency_cm-1": 349, "symmetry": "B2u", "allowed_in": "infrared", "gruneisen_parameter": 0.68, "slope_cm-1_per_GPa": 4.3, "kinetic_energy_and_motion": "S 79%, Sn 18%; stretches Sn–S"}, {"frequency_cm-1": 354, "symmetry": "Ag", "allowed_in": "Raman", "gruneisen_parameter": 0.71, "slope_cm-1_per_GPa": 4.6, "kinetic_energy_and_motion": "S 100%; stretches Sn–S"}, {"frequency_cm-1": 356, "symmetry": "B1g", "allowed_in": "Raman", "gruneisen_parameter": 0.52, "slope_cm-1_per_GPa": 3.4, "kinetic_energy_and_motion": "S 78%, Sn 20%; stretches Sn–S"}, {"frequency_cm-1": 360, "symmetry": "Au", "allowed_in": "neither Raman nor infrared", "gruneisen_parameter": 0.55, "slope_cm-1_per_GPa": 3.7, "kinetic_energy_and_motion": "S 73%, Sn 20%; stretches Sn–S"}, {"frequency_cm-1": 361, "symmetry": "B2g", "allowed_in": "Raman", "gruneisen_parameter": 0.86, "slope_cm-1_per_GPa": 5.7, "kinetic_energy_and_motion": "S 90%; stretches Sn–S"}, {"frequency_cm-1": 362, "symmetry": "B3u", "allowed_in": "infrared", "gruneisen_parameter": 0.85, "slope_cm-1_per_GPa": 5.7, "kinetic_energy_and_motion": "S 79%; stretches Sn–S"}, {"frequency_cm-1": 368, "symmetry": "B1u", "allowed_in": "infrared", "gruneisen_parameter": 0.98, "slope_cm-1_per_GPa": 6.6, "kinetic_energy_and_motion": "S 73%, Mg 25%; stretches Sn–S"}, {"frequency_cm-1": 370, "symmetry": "B3u", "allowed_in": "infrared", "gruneisen_parameter": 0.84, "slope_cm-1_per_GPa": 5.7, "kinetic_energy_and_motion": "S 77%, Mg 15%; stretches Sn–S"}, {"frequency_cm-1": 393, "symmetry": "B1u", "allowed_in": "infrared", "gruneisen_parameter": 0.73, "slope_cm-1_per_GPa": 5.3, "kinetic_energy_and_motion": "S 76%, Sn 17%; stretches Sn–S"}, {"frequency_cm-1": 395, "symmetry": "B3u", "allowed_in": "infrared", "gruneisen_parameter": 0.93, "slope_cm-1_per_GPa": 6.8, "kinetic_energy_and_motion": "S 81%, Sn 18%; stretches Sn–S"}, {"frequency_cm-1": 396, "symmetry": "B1u", "allowed_in": "infrared", "gruneisen_parameter": 0.96, "slope_cm-1_per_GPa": 7.0, "kinetic_energy_and_motion": "S 75%; stretches Sn–S"}, {"frequency_cm-1": 396, "symmetry": "Ag", "allowed_in": "Raman", "gruneisen_parameter": 0.93, "slope_cm-1_per_GPa": 6.8, "kinetic_energy_and_motion": "S 83%, Sn 16%; stretches Sn–S"}, {"frequency_cm-1": 398, "symmetry": "B2g", "allowed_in": "Raman", "gruneisen_parameter": 0.84, "slope_cm-1_per_GPa": 6.2, "kinetic_energy_and_motion": "S 82%, Sn 16%; stretches Sn–S"}], "bulk_modulus_GPa": 54, "percent_change_of_axes_for_1_percent_of_volume": {"a": 0.39, "b": 0.39, "c": 0.23}}, "ground_state": {"method": "r²SCAN", "program": "dft", "energy_above_hull_meV_per_atom": 10, "magnetic_order": "none"}, "notes_on_the_results": {"notes": ["A separate calculation of its harmonic spectrum, by frozen waves, found no imaginary mode at its own wavevectors."]}, "run_times": {"this_property": ["r²SCAN relaxation in a fixed cell, 6 runs (28 atoms, 64 k-points): from 20 s (2 steps) to 34 s (5 steps) on 16 vCPUs (AMD EPYC), summing to 2.7 min.", "r²SCAN DFPT Γ-point phonons with their ground state, 3 runs (28 atoms, 24 k-points): 93 s to 2.0 min each on 16 vCPUs (Intel Xeon), summing to 5.1 min.", "Together these used 2.1 vCPU-hours."]}}